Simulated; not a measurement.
{"formula": "CaNi6Sb4", "space_group": "P-6m2", "property": "Mössbauer parameters", "of": {"nucleus": "121Sb"}, "method": {"name": "r²SCAN", "program": "dft", "known_error": "In our tests its isomer shifts missed 16 measured ones by 0.5 mm/s on average, and its quadrupole couplings missed 83 measured ones of various elements, three of them Sb's, by 10% in the median."}, "notes": ["The parameters are for atoms at rest. Velocities are for the γ ray of 37.13 keV. The coupling is eQVzz, for the ground level's tabulated quadrupole moment Q of −543 mb (Stone, IAEA, INDC(NDS)-0833, 2021). A site's number counts its element's sites in the structure's order.", "The isomer shift is against InSb, from the density at the nucleus by a straight line that is fitted to the measured shifts of 16 sites. In our tests that line put InSb itself at +0.47 mm/s, and not at zero. How well it ranks similar crystals hasn't been tested.", "Spin–orbit coupling is left out, which can move the gradients at and beside Sb. In our tests it moved some heavy elements' by next to nothing, and Bi's in Bi₂Se₃ by over half."], "structure": {"cell": {"a": 7.216, "c": 4.01}, "sites": [["Ca", "1a", 0, 0, 0], ["Ni", "3j", 0.5434, 0.4566, 0], ["Ni", "3k", 0.2091, 0.7909, 0.5], ["Sb", "1c", "1/3", "2/3", 0], ["Sb", "3k", 0.8138, 0.1862, 0.5]], "relaxed_in": "r²SCAN", "starting_structure": "a calculated one from the Alexandria database"}, "values": {"sites": {"Sb1": {"isomer_shift_mm_per_s": 3.0, "quadrupole_coupling_mm_per_s": 3.12, "Vzz_1e21_V_per_m2": -7.11, "asymmetry": 0, "Vzz_axis": "along c"}, "Sb2": {"isomer_shift_mm_per_s": 1.42, "quadrupole_coupling_mm_per_s": -4.61, "Vzz_1e21_V_per_m2": 10.5, "asymmetry": 0.41, "Vzz_axis": "at right angles to c"}}, "mean_isomer_shift_mm_per_s": 1.81}, "ground_state": {"method": "r²SCAN", "program": "dft", "energy_above_hull_meV_per_atom": 92, "magnetic_order": "none"}, "notes_on_the_results": {"notes": ["By Löwdin's projections, Sb1's valence shell holds 1.60 s and 3.87 p electrons, of which the p orbital along the axis of Vzz holds 1.31 electrons, and the two across it 1.28 each on average; Sb2's valence shell holds 1.61 s and 3.69 p electrons, of which the p orbital along the axis of Vzz holds 1.14 electrons, and the two across it 1.27 each on average. These counts move charge from anions to cations, so they compare only between sites with like neighbours, and to about 0.03 electron. In our tests an imbalance of under 0.2 electron followed the gradient poorly. In a few test crystals an s electron was worth about −19 mm/s of shift, and a p electron +1."]}, "run_times": {"this_property": ["r²SCAN single point with electric field gradients (11 atoms, 1,296 k-points): 28 s on 16 vCPUs (Intel Xeon).", "r²SCAN single point with electric field gradients (11 atoms, 588 k-points): 47 s on 4 vCPUs (Intel Xeon).", "r²SCAN single point (11 atoms, 588 k-points): 70 s on 4 vCPUs (Intel Xeon).", "Together these used 15 vCPU-minutes."]}}